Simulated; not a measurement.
{"formula": "Ti3Cu4", "space_group": "I4/mmm", "property": "core-level shift in X-ray photoemission", "of": {"line": "Ti 2p", "reference": "titanium, in space group 194"}, "method": {"name": "r²SCAN without spin–orbit coupling, with a core electron lifted to the Fermi level on one atom in a supercell of 112 atoms, and the valence electrons relaxed (ΔSCF). Our own script subtracts the reference crystal's result", "program": "VASP 6.6.1", "known_error": "Our only tests on magnets were ten lines of Fe, Co, Ni, NiO, Co₃Sn₂S₂, CuBi₂O₄ and VN (to which r²SCAN gives moments), of which divalent Cu's lay 1.5 eV below the measured one, and the others from 0.7 below to 0.4 above, while in ionic oxides without moments most lines were about 1 eV too high."}, "notes": ["The sites of Ti are numbered as the structure lists them, and a value without a site is the mean over its atoms.", "A positive shift is a higher binding energy than the reference's. The initial-state part is from the level's depth in the ground state, and the screening part is positive where the hole is screened less well than in the reference. Satellites, vibrations and surfaces are left out.", "The level's depth is from the crystal's own cell, and the screening part from two runs of the supercell with the same settings, with the hole and without. There the hole's atom is a species of its own, and the others may have softer PAW files.", "The reference was calculated at its measured structure.", "The remaining notes are on the crystal's structure and ground state.", "r²SCAN can give a metal moments that are too large, or that the real one lacks, and can choose the wrong order."], "caution": "The crystal's structure or ground state is in some doubt; see the notes after the results.", "structure": {"cell": {"a": 3.113, "c": 19.795}, "sites": [["Ti", "2a", 0, 0, 0], ["Ti", "4e", 0, 0, 0.293], ["Cu", "4e", 0, 0, 0.1342], ["Cu", "4e", 0, 0, 0.4295]], "relaxed_in": "r²SCAN", "starting_structure": "a measured one from the Crystallography Open Database"}, "values": {"binding_energy_from_the_fermi_level_eV": 453.92, "binding_energy_shift_eV": 0.12, "initial_state_part_eV": 0.06, "screening_part_eV": 0.06, "binding_energy_from_the_fermi_level_by_site_eV": {"Ti1": 454.16, "Ti2": 453.8}, "binding_energy_shift_by_site_eV": {"Ti1": 0.36, "Ti2": 0.0}, "initial_state_part_by_site_eV": {"Ti1": 0.31, "Ti2": -0.06}, "screening_part_by_site_eV": {"Ti1": 0.05, "Ti2": 0.06}, "counted_from": "the Fermi level", "reference_counted_from": "the Fermi level"}, "ground_state": {"method": "r²SCAN", "program": "our DFT code", "energy_above_hull_meV_per_atom": 0, "magnetic_order": "antiferromagnetic", "kind_of_order_is_decided_in_this_method": false}, "notes_on_the_results": {"notes": ["The spins were started in the crystal's antiferromagnetic order. The reference, titanium, is calculated with no moments allowed, so any shift includes what the moments themselves do. The calculated moment on Ti, if it is real, would split the line into a multiplet. That is left out, since the level is averaged over both spins, so a spectrum's tallest peak may lie elsewhere.", "The remaining notes are on the crystal's structure and ground state.", "The magnetic order is undecided, since the lowest states are too close to rank with confidence."]}, "run_times": {"this_property": ["VASP, r²SCAN ground state with its core levels, 2 runs: 37 s (2 atoms, 6,776 k-points) and 6.1 min (14 atoms, 484 k-points, spin-polarised) on 16 vCPUs (AMD EPYC).", "VASP, r²SCAN ΔSCF core-level binding energy from a ground state and a core-hole run, 3 runs: from 8.3 min (36 atoms, 4×4×4 k-mesh) to 3.0 h (112 atoms, 16 k-points, spin-polarised) on 16 vCPUs, summing to 4.6 h.", "Together these used 75 vCPU-hours.", "Its runs, timed or not, include those on its reference."]}}